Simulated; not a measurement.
{"formula": "Ti6Ga3Al", "space_group": "P2_1/m", "property": "magnetic ground state among collinear orders", "method": {"name": "r²SCAN", "program": "dft", "known_error": "On metals with no moment on V to Ni or in an f shell in our tests, it told rightly whether a magnet has a net moment or is an antiferromagnet in 4 of 7, gave moments to 7 of 18 that have no magnetic order, and made weak magnets' moments several times too large. Its competing phases and elements may have used any of our builds. Put on one zero, their energies agreed within 0.13 meV per atom in nine of ten, but about one magnetic run in fifty ended in another state."}, "notes": ["The moments are spins alone, and a site's is that within a sphere whose radius is about 0.4 of its atom's shortest bond.", "A label such as Ti1 counts that element's sites, in the structure's order.", "The polarisation is averaged over about 0.1 eV.", "r²SCAN can give a metal moments that are too large, or that the real one lacks, and can choose the wrong order."], "caution": "Some of these results are doubtful; see the notes after them.", "values": {"magnetic_order": "ferrimagnetic", "kind_of_order_is_decided_in_this_method": true, "net_moment_μB_per_formula_unit": 0.15, "magnetisation_T": 0.011, "site_moments_μB": {"Ti1": 0.65, "Ti2": 0.2, "Ti3": -0.87, "Ti4": -0.05, "Ti5": 0.21}, "spin_polarisation_at_fermi_level_percent": 38, "list_of_orders": [{"order": "the ground state's order (spins opposed in all of the Ti3–Ti5 pairs at 2.70 Å, none of the Ti1–Ti5 pairs at 3.01 Å and none of the Ti5–Ti5 pairs at 4.62 Å)", "energy_meV_per_magnetic_atom": -24}, {"order": "spins opposed in all of the Ti3–Ti5 pairs at 2.70 Å, none of the Ti1–Ti5 pairs at 3.01 Å and all of the Ti5–Ti5 pairs at 4.62 Å", "energy_meV_per_magnetic_atom": -19.8}, {"order": "spins opposed in all of the Ti3–Ti5 pairs at 2.70 Å, all of the Ti3–Ti4 pairs at 2.86 Å, all of the Ti1–Ti4 pairs at 2.89 Å, all of the Ti1–Ti5 pairs at 3.01 Å and all of the Ti5–Ti5 pairs at 4.62 Å", "energy_meV_per_magnetic_atom": -10.3}, {"order": "parallel spins", "energy_meV_per_magnetic_atom": 0}]}, "structure": {"cell": {"a": 7.746, "b": 4.527, "c": 9.606, "beta": 107.55}, "sites": [["Ti", "2e", 0.0396, 0.25, 0.4173], ["Ti", "2e", 0.2474, 0.25, 0.0059], ["Ti", "2e", 0.3536, 0.25, 0.2974], ["Ti", "2e", 0.417, 0.25, 0.6004], ["Ti", "2e", 0.6587, 0.25, 0.2108], ["Ti", "2e", 0.8565, 0.25, 0.8216], ["Ga", "2e", 0.1386, 0.25, 0.7116], ["Ga", "2e", 0.7262, 0.25, 0.5276], ["Ga", "2e", 0.962, 0.25, 0.1207], ["Al", "2e", 0.548, 0.25, 0.8933]], "relaxed_in": "r²SCAN", "starting_structure": "a calculated one from the Alexandria database"}, "ground_state": {"method": "r²SCAN", "program": "dft", "energy_above_hull_meV_per_atom": 85}, "notes_on_the_results": {"notes": ["By their coarse meshes of k-points, the list's energies can be several meV off.", "Spins are parallel out to 2.93 Å, and opposed in all of the Ti1–Ti3 pairs at 2.99 Å. That leaves out the Ti atoms with smaller moments.", "This is the lowest state found from 22 collinear starts. The list's distances and energies, per magnetic atom, are from rougher runs with fewer k-points, on the structure relaxed from parallel spins. With the two compared states relaxed and with the full k-points, this state lies 26 meV per magnetic atom below parallel spins. The list leaves out further states, from −6.8 up. The atoms that count as magnetic here are 1/3 of the Ti."]}}